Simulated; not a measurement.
{"formula": "V2Zn", "space_group": "P2_1/m", "property": "orbital make-up of the electronic states", "method": {"name": "r²SCAN, with Löwdin's projections of the states", "program": "our DFT code", "known_error": "In our tests on 61 crystals, our DFT code and VASP agreed within 0.05 eV on a centre and 1 point on a share nine times in ten, but another choice of orbitals often changes a share by 10 to 60% of itself, and typically moves a centre by 0.1 eV, or by 0.3 for an early metal's d and 0.7 for a metal's p."}, "notes": ["Our DFT code projects the states on free atoms' orbitals, made orthogonal by Löwdin's method, and our own script averages over energy, so counts and shares are approximate.", "A shell's centre is the mean energy of the middle 80% of its filled states, over all its element's atoms, and its marks are the means around their 10% and 90% points. Its count includes its share of the bonds, so a formally empty shell has one too.", "In our tests against measurement (in arXiv:1505.05245 and arXiv:2007.11150), r²SCAN put the d states of Zn and Cd 1.6 to 3.2 eV too high.", "Energies are from the Fermi level, and states are counted down to −17 eV. A shell may have gaps between its marks, so its centre is a mean and needn't be a level. Weight in a distant band can pull a mark far out, and the centre too.", "Densities of states are of both spins, and are converged to about 5%, except beside narrow peaks and in dips. Those at the Fermi level are averaged over about 0.1 eV, so beside a steep edge they take in its tail.", "The rest of the states lies in shells that aren't named, such as most elements' outer s, or in no orbital, as between the atoms. Most metals' empty p shells aren't projected on, so their neighbours' counts and shares take in part of that weight.", "The remaining notes are on the crystal's structure and ground state.", "A non-collinear magnetic order, of which none was calculated, may be lower.", "r²SCAN can give a metal moments that are too large, or that the real one lacks, and can choose the wrong order.", "r²SCAN's large moments on V made several metals' volumes over 5% too large in our tests."], "values": {"filled_shells": {"V 3d": {"electrons_per_atom": 4.0, "centre_eV": -1.63, "lower_mark_eV": -3.2, "upper_mark_eV": -0.4}, "Zn 3d": {"electrons_per_atom": 9.9, "centre_eV": -7.39, "lower_mark_eV": -7.9, "upper_mark_eV": -6.9}}, "states_at_the_fermi_level_per_eV_per_atom": 0.73, "mean_states_per_eV_per_atom_in_ranges_from_the_fermi_level": {"−1.5 to 0 eV": 1.07, "−0.3 to 0 eV": 0.81, "0 to 0.3 eV": 0.69, "0 to 1.5 eV": 0.84}, "shares_at_the_fermi_level_percent": {"V 3d": 80, "Zn 3d": 1, "the rest": 20}, "states_at_the_fermi_level_per_eV_per_atom_of_its_element": {"V 3d": 0.87, "Zn 3d": 0.017}}, "structure": {"cell": {"a": 2.666, "b": 4.214, "c": 7.403, "beta": 91.89}, "sites": [["V", "2e", 0.0007, 0.25, 0.2522], ["V", "2e", 0.6654, 0.25, 0.5709], ["Zn", "2e", 0.4545, 0.25, 0.9108]], "relaxed_in": "r²SCAN", "starting_structure": "a calculated one from the Alexandria database"}, "ground_state": {"method": "r²SCAN", "program": "our DFT code", "energy_above_hull_meV_per_atom": 21, "magnetic_order": "ferrimagnetic"}, "notes_on_the_results": {"notes": ["Within 1.5 eV of the Fermi level the density of states, per eV and atom and averaged over about 0.1 eV, is highest (1.44) at −1.40 eV. It stays above half of that from −2.93 to −0.63 eV, which reaches beyond those 1.5 eV. Within 1.5 eV of the Fermi level it is lowest (0.63) at −0.50 eV.", "The remaining notes are on the crystal's structure and ground state.", "The crystal lies 21 meV per atom above another structure of this formula, one from Alexandria in space group Fmmm."]}, "run_times": {"this_property": ["Our DFT code, r²SCAN single point with density of states (6 atoms, 585 k-points, 3,600-point k-mesh for the density of states, spin-polarised): 59 s on 16 vCPUs (AMD EPYC)."]}}